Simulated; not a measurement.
{"fragment": "MoO2Br2", "formula": "MoO2Br2", "covered_by": "Br*, 7 in the cell, or 6.3 a nm²", "face": "Mo(321)", "about": "Part of a network of reactions for the thermal atomic layer deposition of Mo on itself. The slab was cut from the crystal at rev-vdW-DF2's lattice (a = 3.149 Å), and is 8.2 Å thick, with its lowest 45% of atoms held. It has narrow (110) terraces, between close-packed steps. In rev-vdW-DF2's tests of this slab with Cl, CO and an adatom, a finer k-mesh than the energies' moved an energy of adsorption by up to 0.02 eV (0.9%), a wider cell (where the site was the same) by 0.010 eV (0.5%), and more held layers by 0.007 eV (0.4%), where the percentages are of those energies' mean size.", "method": "Plane-wave PAW DFT in our DFT code. rev-vdW-DF2 made the structures and vibrations, from starts that learned potentials proposed, and r²SCAN+rVV10, optB88-vdW and RPBE are single points on those structures. optB88-vdW is close kin to rev-vdW-DF2, so their agreement shows little. RPBE has no dispersion, so it binds large fragments too weakly, to the slab and to each other. A star marks what is adsorbed. Energies are electronic, with no zero-point energy unless they say so. PET-MAD ran with D3 dispersion. The slab is Mo66, with its lowest 30 atoms held, in a cell of 1.11 nm² by 25 Å, with a dipole correction. Its k-mesh is 2×2 shifted for structures and 3×3 for energies, which are extrapolated from a Gaussian smearing of 0.2 eV. Each energy had a search for lower electronic states. rev-vdW-DF2's also tested for a magnet, and the other methods have spin only where it found one. In a bond or a structure the slab's atoms are marked (s) and the layer's (l), and z is from the slab's highest atom under the layer alone. Atoms count as bonded within 1.22 times the sum of their covalent radii plus 0.1 Å, and hollows of different stacking aren't told apart. Wavenumbers are with the slab held still, so by the reduced mass the stretch of a bond to one of its atoms is too low, by up to about half where that atom is much the lighter. The layer is held still too, so the stretch of a heavy atom's bond to one of its light atoms can be several times too low. The layer's copies are spectators, and whatever the equation names is added to them. Every structure has that same count, which stay whole on the slab but are arranged anew, and its energy is taken against the layer alone, as its own search arranged it, which needn't be the lowest way. What is added can squeeze the spectators into the rest of a small cell, which can cost more than on a wide face at this coverage. Only a metal atom that is added, bare or in a complex, may bond to spectators, and not if one of its ligands is their like. Any other bond to one counts as another species, and so as another step. Whether such a layer would form, or last at a process's temperature, isn't tested here.", "the_layer_alone_in_rev-vdW-DF2": {"copies_by_their_bonds": {"Br to 3 Mo": 4, "Br to 2 Mo": 3}}, "known_errors": ["Against 9 binding energies of H, O and small molecules on Ru, Rh and Ir, derived from measurements, the mean absolute error was 0.33 eV (29% of the mean size) in rev-vdW-DF2, 0.49 (43%) in r²SCAN+rVV10, 0.33 (29%) in optB88-vdW and 0.29 (25%) in RPBE. In rev-vdW-DF2, all of them were too strong. RPBE's error is mostly that of NH₃ and two alkanes, which it binds too weakly or not at all. In rev-vdW-DF2, 7 differences between them of over 0.2 eV (0.61 on average) were 25% off, and 100% had the right sign. So rev-vdW-DF2 missed our pass mark (0.2 eV and 25%, with differences under 50% off and 85% right in sign). Trends between faces are barely tested. No measured case had a halogen, a precursor or a large ligand, or was on Mo or a compound.", "In all 26 whole reactions that were checked against tabulated enthalpies (of metal halides, carbonyls and RuO₄), all four methods put the way from the gaseous precursor to the film too far uphill, by a mean 1.6 to 1.9 eV a molecule (47% to 57% of the mean size). Their spread doesn't show this error, and how it's shared among the steps is unknown.", "That check is of clean faces. Among spectators only two values were checked, water's binding among O on Ru and CO's barrier to burning among O on Rh (with 0.44 of a layer, against the measured 0.5), and the mean absolute error was 0.18 eV (20% of the mean size) in rev-vdW-DF2, 0.33 (37%) in r²SCAN+rVV10, 0.18 (21%) in optB88-vdW and 0.27 (30%) in RPBE. These are too few for a pass.", "A lower arrangement may exist. A fragment that is no step's reactant has seldom had such a start.", "Of 161 random states and tops on covered faces, a search twice as long from another seed found one lower by over 0.1 eV for 29 (18%), by 1.12 eV at most, and only a higher one for 25. It found one for 1 of the 2 that had none.", "In 14 random cases with no spin in the narrower cells, VASP's r²SCAN+rVV10 gave the saddles' heights over their two ends within 0.008 eV of this program's on average (1.0% of their mean size), and 0.04 eV at worst."], "search": "The learned potential PET-MAD relaxed 56 starts, and then 32 changes to the lowest. The starts brought the free molecule down onto the layer or into a hole in it, or took its poses from the clean face, so a lower form may lie behind a barrier. Some were set aside, as it bonded to a spectator (6 starts); a spectator rose out of contact with the slab (1 start). Another learned potential relaxed the lowest again. DFT relaxed 5 of the proposed structures.", "reaction": "MoO2Br2(g) → MoO2Br2*", "its_energy_eV": {"covered": {"rev-vdW-DF2": -3.57, "r²SCAN+rVV10": -4.15, "optB88-vdW": -3.41, "RPBE": -0.83, "range": "3.32 eV, 111% of their mean size (0.74 eV without RPBE)", "signs": "agree"}, "clean": {"rev-vdW-DF2": -6.47, "r²SCAN+rVV10": -7.16, "optB88-vdW": -6.38, "RPBE": -4.41}}, "rise_from_the_clean_face_eV": {"rev-vdW-DF2": 2.89, "r²SCAN+rVV10": 3.01, "optB88-vdW": 2.97, "RPBE": 3.58, "range": "0.69 eV, 22% of their mean size (0.12 eV without RPBE)", "signs": "agree"}, "entrance": "PET-MAD pressed the molecule through the layer onto the slab and lifted it off in several ways, and DFT relaxed only the highest point of the lowest one or two, with the height of its centre held and springs that keep its bonds from stretching far, which can raise it. A point whose layer then moved by over 0.8 Å is passed over, so the easiest way in may be lower. It lay 5.5 Å from the slab, and at -0.16 eV against the free molecule in rev-vdW-DF2. So no clear barrier over the gas was seen, but the potential may hide one further in.", "in_rev-vdW-DF2": {"bonded": "Mo to 5 Mo; Br to 2 Mo; O to 2 Mo; O to 3 Mo", "bonded_on_the_clean_face": "Mo to 6 Mo; Br to 3 Mo; Br to 1 Mo; O to 2 Mo (×2)", "bonds_to_the_slab_Å": {"Mo1–Mo(s)": [2.61, 2.64, 2.68, 3.19, 3.41], "Br3–Mo(s)": [2.62, 2.72], "O4–Mo(s)": [1.98, 2.05], "O5–Mo(s)": [2.08, 2.13, 2.16]}, "own_bonds_Å": {"Mo1–Br2": 2.48, "Mo1–Br3": 2.83, "Mo1–O4": 2.0, "Mo1–O5": 2.02}, "bader_charge_e": -1.9, "bader_charges_e": {"Mo1": 1.13, "Br2": -0.45, "Br3": -0.42, "O4": -1.04, "O5": -1.12}, "work_function_eV": {"the_layer_alone": 4.72, "with_it": 5.02}, "wavenumbers_cm-1": "46 68 74 100 128 137 148 167 246 324 361 404 505 533 551", "to_the_nearest_spectators_Å": ["O4–Br(l) 2.94", "O5–Br(l) 2.95", "O4–Br(l) 3.25"], "structure_Å": "Mo1 0.00 0.00 0.85; Br2 1.17 0.29 3.02; Br3 -2.47 -0.17 2.23; O4 -0.39 -1.92 1.29; O5 -0.72 1.76 0.17; Mo(s) 0.15 -0.82 -1.69; Mo(s) -1.80 1.06 -1.56; Mo(s) 1.14 1.66 -0.86; Mo(s) 0.22 -3.29 0.00; Mo(s) -1.96 -1.51 0.03; Mo(s) -3.91 0.33 -0.03; Mo(s) -0.84 3.61 -0.78; Br(l) 1.88 -3.64 2.03; Br(l) -0.03 4.14 1.78; Br(l) -1.61 -4.93 1.49"}, "doubts": ["Some of these results are doubtful; see the notes after them."], "notes_on_the_results": {"doubts": ["In rev-vdW-DF2 1 of 5 starts of MoO2Br2* on the clean face didn't stay as they were. The lowest of those became MoO2Br* + Br*, 0.12 eV below the given state, which may be short-lived.", "On PET-MAD 83 of 112 starts of MoO2Br2* on the clean face broke up, so it may split as it lands. Its state is only the lowest that stayed whole."]}, "run_times": ["a search for a fragment's layers with the learned potential PET-MAD (80 atoms): 1,200 s on 16 vCPUs (AMD EPYC).", "anneals by molecular dynamics, and relaxations with a learned potential, and not DFT (73 atoms): 96 s on one shared H100.", "relaxations with a learned potential, and not DFT, 2 runs (73 to 78 atoms): 1 s each on one shared H100.", "rev-vdW-DF2 relaxation of a slab in our DFT code, 10 runs (73 to 78 atoms): 66 to 239 s each on 16 vCPUs (AMD EPYC, Intel Xeon).", "rev-vdW-DF2 single point on a slab in our DFT code, with a search for lower electronic states, 7 runs (73 to 78 atoms): 28 to 1,479 s each on 16 vCPUs (AMD EPYC, Intel Xeon).", "a search for a fragment's poses with the learned potential PET-MAD (71 atoms): 907 s on 16 vCPUs (Intel Xeon).", "a search for a fragment's poses among spectators with the learned potential PET-MAD (78 atoms): 894 s on 16 vCPUs (Intel Xeon).", "r²SCAN+rVV10 single point on a slab in our DFT code, with a search for lower electronic states, 4 runs (73 to 78 atoms): 148 to 359 s each on 16 vCPUs (AMD EPYC, Intel Xeon).", "optB88-vdW single point on a slab in our DFT code, with a search for lower electronic states, 4 runs (73 to 78 atoms): 48 to 184 s each on 16 vCPUs (AMD EPYC, Intel Xeon).", "RPBE single point on a slab in our DFT code, with a search for lower electronic states, 4 runs (73 to 78 atoms): 48 to 68 s each on 16 vCPUs (AMD EPYC, Intel Xeon).", "rev-vdW-DF2 force constants of an adsorbate by finite differences in our DFT code (78 atoms): 460 s on 16 vCPUs (AMD EPYC).", "rev-vdW-DF2 relaxation with a molecule's height held in our DFT code, with the learned potential PET-MAD choosing the steps, 2 runs (78 atoms): 199 to 237 s each on 16 vCPUs (Intel Xeon)."]}